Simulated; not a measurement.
{"formula": "Y3MgAlS7", "space_group": "P6_3", "property": "relaxed structure and formation energy", "method": {"name": "r²SCAN", "program": "dft", "known_error": "On compounds other than oxides and halides in our tests, it missed measured formation enthalpies by 0.06 eV per atom and volumes by 1.6% on average. Its competing phases and elements may have used one too. Put on one zero, their energies agreed within 0.13 meV per atom in nine of ten, but about one magnetic run in fifty ended in another state."}, "notes": ["A learned potential took the relaxation's first steps, and DFT finished it. No distortion of lower symmetry was looked for, except any that an order of spins or orbitals brings, so the crystal may be unstable against one.", "The hull is built from a list of measured and predicted phases of these elements, in the same method. Most of those were relaxed by a learned potential and then loosely by DFT, which in a few left the potential's cell as it was.", "In our tests the cohesive energies of 22 transition metals missed by 0.4 eV per atom on average, and a compound carries its elements' errors in proportion.", "A label such as S1 counts that element's sites, in the structure's order.", "Our list of phases has no other structure of this formula, so none was compared.", "The gap in r²SCAN is typically 20 to 30% too narrow, by our tests."], "values": {"formation_energy_eV_per_atom": -2.038, "energy_above_hull_meV_per_atom": 18, "cohesive_energy_eV_per_atom": 5.23, "band_gap_eV": 2.94, "gap_is_direct": false, "least_direct_gap_eV": 3.26, "density_g_per_cm3": 3.59, "volume_Å3_per_atom": 20.92, "magnetic_order": "none", "dimensions_of_bonding": 3, "is_polar": true, "nearest_neighbours_Å": {"Al–S": 2.24, "Mg–S": 2.52, "Y–S": 2.75}, "neighbours": {"Y": "7 S at 2.75 to 3.00 Å [1 more S at 3.83 Å]", "Mg": "6 S (3 at 2.52 and 3 at 2.60 Å) [MgS₆ octahedron, angles 86 to 92°]", "Al": "4 S (1 at 2.24 and 3 at 2.25 Å) [AlS₄ tetrahedron, angles 103 to 115°]", "S1": "1 Al at 2.24 Å and 3 Y at 2.76 Å", "S2": "1 Al at 2.25 Å and 3 Y (1 at 2.75, 1 at 2.84 and 1 at 3.00 Å)", "S3": "2 Mg at 2.52 and 2.60 Å and 3 Y (1 at 2.79, 1 at 2.80 and 1 at 2.96 Å)"}, "shortest_distances_of_other_pairs_Å": {"Mg–Mg": 3.08, "Y–Mg": 3.39, "Y–Al": 3.57}, "lowest_mixture_of_other_formulas": [{"formula": "Y3AlS6", "space_group": "Cmc2_1", "share_of_atoms": 0.833, "formation_energy_eV_per_atom": -2.131, "structure_is_by_analogy": true}, {"formula": "MgS", "space_group": "Fm-3m", "share_of_atoms": 0.167, "formation_energy_eV_per_atom": -1.677, "structure_is_from": "the Materials Project"}], "energy_above_that_mixture_meV_per_atom": 18}, "structure": {"cell": {"a": 9.7, "c": 6.163}, "sites": [["Y", "6c", 0.1521, 0.3811, 0], ["Mg", "2a", 0, 0, 0.3305], ["Al", "2b", "1/3", "2/3", 0.4237], ["S", "2b", "1/3", "2/3", 0.7867], ["S", "6c", 0.0937, 0.5734, 0.2677], ["S", "6c", 0.1054, 0.2428, 0.5907]], "relaxed_in": "r²SCAN", "before_relaxation": {"source": "a guess, made by putting other elements into another crystal's structure, and relaxing or resizing it with learned potentials", "space_group": "P6_3", "cell": {"a": 9.716, "c": 6.149}, "sites": [["Y", "6c", 0.1513, 0.3799, 0], ["Mg", "2a", 0, 0, 0.3238], ["Al", "2b", "1/3", "2/3", 0.4245], ["S", "2b", "1/3", "2/3", 0.788], ["S", "6c", 0.0941, 0.5735, 0.2658], ["S", "6c", 0.1043, 0.2434, 0.5845]]}}, "notes_on_the_results": {"notes": ["Through its 7 S, Y shares a face with 1 Mg, edges with 4 Y, 1 Mg and 1 Al, and corners with 6 Y, 1 Mg and 2 Al. Through its 6 S, Mg shares faces with 3 Y and 2 Mg, edges with 3 Y, and corners with 3 Y. Through its 4 S, Al shares edges with 3 Y, and corners with 6 Y.", "The formation energy is relative to hcp Y (ferromagnetic in r²SCAN, unlike the real metal; the moments lower that metal by about 40 meV per Y atom), hcp Mg, fcc Al and orthorhombic S₈.", "The relaxed crystal is itself among the listed phases, one built by analogy with a form of La₃MgAlS₇.", "No moments survive from a start with parallel spins.", "The band gap is indirect, from Γ to a point near k = (0.3, 0.35, 0.41). The least direct gap lies at a point near k = (0, 0, 0.05). Here k is in the reciprocal axes of the conventional cell."]}, "run_times": {"relaxation_and_ground_state": ["The learned potential PET-MAD, first guess at the structure, which DFT may not use (24 atoms): 10 s on 4 vCPUs (Intel Xeon).", "r²SCAN single point, 2 runs (24 atoms): 33 s (96 k-points) and 47 s (36 k-points, spin-polarised) on 4 vCPUs (AMD EPYC).", "r²SCAN relaxation (24 atoms, 36 k-points, 6 steps): 15 s on 16 vCPUs (AMD EPYC).", "r²SCAN single point with band energies, 3 runs (24 atoms, 36 k-points): from 13 s (bands at 24 k-points) to 22 s (bands at 53 k-points) on 16 vCPUs (AMD EPYC), summing to 48 s.", "Together these used 23 vCPU-minutes."]}}